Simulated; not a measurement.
{"formula": "Ir2CuZn3", "space_group": "Cmmm", "property": "optical response and colour of a metal", "method": {"name": "r²SCAN", "program": "dft", "known_error": "In our tests on 21 metals, its reflectance near 633 nm missed the measured one by 4 percentage points in the median, but by 19 to 28 in copper, TiN and AuAl₂, and in an earlier test by 38 in VN."}, "notes": ["The spectrum is that of independent particles, without local fields or spin–orbit coupling. The free electrons' damping isn't calculated, but taken as 0.1 eV. The transitions between bands are smeared by 0.1 eV, and their lifetimes, which would smooth peaks and dips, are left out.", "A reflectance is a flat surface's at normal incidence, and the colour is that of its mirror reflection in daylight. They and ε are means over polarisations. The film is free-standing and has that mean ε, and the sunlight is AM1.5G. The sphere is far smaller than the wavelength, and a value for a range is a mean over photon energy.", "The lowest plasmon is taken as the first energy at which ε₁ rises through zero with an ε₂ under 2, or under 5 if that zero is sharp. The strongest peak of energy loss can lie far higher. Over 8 eV ε₁ often grazes zero, so the plasmon can be many eV wide, and another zero could have counted. Its energy hasn't been tested against measurement."], "values": {"unscreened_plasma_energy_of_free_electrons_eV": 4.9, "least_unscreened_plasma_energy_over_polarisations_eV": 4.41, "polarisation_of_plasmon_and_onset": "along a", "lowest_plasmon_eV": 15.22, "interband_onset_eV": null, "reflectance_percent": {"450 nm": 52, "550 nm": 55, "633 nm": 57, "650 nm": 58}, "permittivity_at_633_nm": {"ε1": -1.8, "ε2": 21}, "interband_ε2": {"0.5 eV": 25, "0.75 eV": 29, "1 eV": 29, "1.25 eV": 28, "1.5 eV": 25, "2 eV": 20, "3 eV": 12, "5 eV": 7.2}, "plasmonic_quality_−ε1/ε2_at_633_nm": 0.09, "colour_CIELAB": {"L*": 79, "a*": 0, "b*": 4, "C*": 4}, "sunlight_absorbed_by_an_opaque_piece_percent": 42, "daylight_through_a_10_nm_film_percent": 23, "width_of_hyperbolic_range_eV": 0.0, "absorption_of_a_small_sphere_in_water_um2_per_um3": {"400 to 700 nm": 17, "700 to 1350 nm": 4.8}, "mean_interband_ε2_from_800_to_2500_nm": 27}, "structure": {"cell": {"a": 4.124, "b": 12.438, "c": 3.1}, "sites": [["Ir", "4i", 0, 0.3398, 0], ["Cu", "2a", 0, 0, 0], ["Zn", "2c", 0.5, 0, 0.5], ["Zn", "4j", 0, 0.1682, 0.5]], "relaxed_in": "r²SCAN", "starting_structure": "a calculated one from the Alexandria database"}, "ground_state": {"method": "r²SCAN", "program": "dft", "energy_above_hull_meV_per_atom": 12, "magnetic_order": "none"}, "notes_on_the_results": {"notes": ["The free electrons' plasma energy is 4.90 eV (5.4 along a, 4.8 along b and 4.4 along c). The plasmon is given for light polarised along a, where the crystal conducts best. That polarisation's ε₁ first rises through zero at 3.24 eV, but with an ε₂ of 9.5 that is too damped to count as a plasmon. The lowest zero that is sharp, or has little loss, is the plasmon at 15.22 eV.", "Up to 8 eV, the mean ε₂ of the transitions between bands has local peaks of 30 at 0.9 eV and 8.7 at 5.9 eV. For light polarised along a, the ε₂ of the transitions between bands is already over 1 at 0.3 eV, the lowest energy that is looked at, so no onset is given. A clear window, in which it stays under 1 just above the plasmon, is looked for only where the plasmon lies under 5 eV.", "At 633 nm, by axis, ε is −3.7 + 19i along a, −4.8 + 20i along b and 3.0 + 25i along c. Depending on the polarisation, it reflects 57% along a, 59% along b and 56% along c, a contrast of 3 points.", "The absorption of a small sphere of it in water has no strong, clear peak between 0.5 and 5 eV, but rises to 49 μm² per μm³ by 5 eV. The sphere's plasmon needs ε₁ near −3.5 and a small ε₂.", "From 0.77 eV to 2.36 eV, ε₁ is negative for one polarisation and positive for another, and that is the widest of several such stretches. But to count as hyperbolic it has to be larger in size than ε₂ in both, and no such range is 0.05 eV wide. Within that stretch it comes nearest at 0.88 eV, where ε is −8.6 + 35i along a, −12 + 41i along b and 6.7 + 22i along c."]}, "run_times": {"this_property": ["r²SCAN single point with independent-particle optics (6 atoms, 756 k-points, 378-point k-mesh for the optics, 82 bands, k·p interpolation between the k-points): 51 s on 4 vCPUs (AMD EPYC)."]}}